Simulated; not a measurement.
{"formula": "AgAuZn2", "space_group": "P4/mmm", "property": "orbital make-up of the electronic states", "method": {"name": "r²SCAN, with Löwdin's projections of the states", "program": "our DFT code", "known_error": "In our tests on 61 crystals, our DFT code and VASP agreed within 0.05 eV on a centre and 1 point on a share nine times in ten, but another choice of orbitals often changes a share by 10 to 60% of itself, and typically moves a centre by 0.1 eV, or by 0.3 for an early metal's d and 0.7 for a metal's p."}, "notes": ["Our DFT code projects the states on free atoms' orbitals, made orthogonal by Löwdin's method, and our own script averages over energy, so counts and shares are approximate.", "A shell's centre is the mean energy of the middle 80% of its filled states, over all its element's atoms, and its marks are the means around their 10% and 90% points. Its count includes its share of the bonds, so a formally empty shell has one too.", "In our tests against measurement (in arXiv:1505.05245 and arXiv:2007.11150), r²SCAN put the d states of Zn and Cd 1.6 to 3.2 eV too high.", "Energies are from the Fermi level, and states are counted down to −12 eV, or −17 for Zn 3d. A shell may have gaps between its marks, so its centre is a mean and needn't be a level. Weight in a distant band can pull a mark far out, and the centre too.", "Densities of states are of both spins, and are converged to about 5%, except beside narrow peaks and in dips. Those at the Fermi level are averaged over about 0.1 eV, so beside a steep edge they take in its tail.", "These states are calculated without spin–orbit coupling, which would split Au 5d."], "caution": "Some of these results are doubtful; see the notes after them.", "values": {"filled_shells": {"Ag 4d": {"electrons_per_atom": 9.9, "centre_eV": -5.45, "lower_mark_eV": -7.1, "upper_mark_eV": -4.3}, "Au 5d": {"electrons_per_atom": 9.8, "centre_eV": -5.15, "lower_mark_eV": -7.1, "upper_mark_eV": -3.9}, "Zn 3d": {"electrons_per_atom": 10.0, "centre_eV": -7.9, "lower_mark_eV": -8.3, "upper_mark_eV": -6.9}}, "states_at_the_fermi_level_per_eV_per_atom": 0.23, "mean_states_per_eV_per_atom_in_ranges_from_the_fermi_level": {"−1.5 to 0 eV": 0.27, "−0.3 to 0 eV": 0.24, "0 to 0.3 eV": 0.23, "0 to 1.5 eV": 0.22}, "shares_at_the_fermi_level_percent": {"Au 5d": 6, "Ag 4d": 4, "Zn 3d": 1, "the rest": 89}, "states_at_the_fermi_level_per_eV_per_atom_of_its_element": {"Ag 4d": 0.035, "Au 5d": 0.055, "Zn 3d": 0.004}}, "structure": {"cell": {"a": 4.288, "c": 3.382}, "sites": [["Ag", "1a", 0, 0, 0], ["Au", "1c", 0.5, 0.5, 0], ["Zn", "2e", 0, 0.5, 0.5]], "relaxed_in": "r²SCAN", "starting_structure": "a calculated one from the Open Quantum Materials Database"}, "ground_state": {"method": "r²SCAN", "program": "our DFT code", "energy_above_hull_meV_per_atom": 19, "magnetic_order": "none"}, "notes_on_the_results": {"notes": ["Within 1.5 eV of the Fermi level the density of states, per eV and atom and averaged over about 0.1 eV, is highest (0.30) at −1.35 eV. Within 1.5 eV of the Fermi level it is lowest (0.21) at +0.95 eV.", "The rest of the states lies in shells that aren't named, such as most elements' outer s, or in no orbital, as between the atoms. At the Fermi level it is so large that the named shells are a poor description. Most metals' empty p shells aren't projected on, so their neighbours' counts and shares take in part of that weight.", "The remaining notes are on the crystal's structure and ground state.", "The crystal lies 19 meV per atom above another structure of this formula, a measured one (COD 2310025) in space group Fm-3m."]}, "run_times": {"this_property": ["Our DFT code, r²SCAN single point with density of states (4 atoms, 704 k-points, 4,275-point k-mesh for the density of states): 21 s on 4 vCPUs (Intel Xeon)."]}}